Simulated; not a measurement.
{"formula": "Sr3Mg2Cu2As4", "space_group": "P-3m1", "property": "electronic permittivity and Born charges", "method": {"name": "HSE06 perturbation theory, with the ions held, on the structure from r²SCAN", "program": "dft", "known_error": "In our tests of HSE06 on 19 crystals without moments, the electronic permittivity was typically 2% from the measured one, and at worst 35% too low."}, "notes": ["The structure's stability wasn't tested in HSE06."], "caution": "Some of these results are doubtful; see the notes after them.", "values": {"electronic_permittivity": null, "refractive_index": null, "principal_refractive_indices": null, "birefringence": null, "reflectance_below_the_gap": null, "electronic_polarisability_Å3_per_formula_unit": null, "electronic_permittivity_tensor": null, "born_charges_e": null}, "structure": {"cell": {"a": 4.317, "c": 15.979}, "sites": [["Sr", "1a", 0, 0, 0], ["Sr", "2c", 0, 0, 0.265], ["Mg", "2d", "1/3", "2/3", 0.4405], ["Cu", "2d", "1/3", "2/3", 0.867], ["As", "2d", "1/3", "2/3", 0.1325], ["As", "2d", "1/3", "2/3", 0.6113]], "relaxed_in": "r²SCAN", "starting_structure": "a calculated one from the Alexandria database"}, "ground_state": {"method": "r²SCAN", "program": "dft", "energy_above_hull_meV_per_atom": 7, "magnetic_order": "none"}, "notes_on_the_results": {"notes": ["Those differ slightly, which adds to the error of any difference between the runs, and can by itself fail a check.", "The numbers that follow are only as calculated, and are too unsure to count as results. The response to a field didn't converge with the k-points of our usual mesh, and no finer one was run.", "Electronic permittivity ε∞, with the ions held: 9.00 in the plane of a and b and 7.63 along c, with a mean of 8.54. Well below the gap and above the vibrations, the mean gives a refractive index of 2.923, and the birefringence is 0.237, with the lower index for a field along c.", "Born charges in e, as means over directions: Sr1 +2.46 (principal values +2.24, +2.24 and +2.92), Sr2 +2.45 (principal values +2.20, +2.20 and +2.95), Mg +1.68, Cu +0.54 (principal values −0.23, +0.93 and +0.93), As1 −2.98 (principal values −3.16, −3.16 and −2.63), As2 −2.92.", "Where the gap without exact exchange is narrow or closed, as it is here, HSE06's electronic permittivity can be far off.", "The remaining notes are on the crystal's structure and ground state.", "At its size, the gap in r²SCAN is typically 20 to 40% too narrow, by our tests, and can be under half the real one."]}, "run_times": {"this_property": ["HSE06 single point (11 atoms, 36 k-points): 16 s on 16 vCPUs (AMD EPYC).", "HSE06 DFPT permittivity and Born charges with their ground state (11 atoms, 36 k-points): 5.3 min on 32 vCPUs (AMD EPYC).", "r²SCAN DFPT permittivity and Born charges with their ground state (11 atoms, 36 k-points): 41 s on 16 vCPUs (AMD EPYC).", "r²SCAN DFPT permittivity and Born charges with their ground state (11 atoms, 98 k-points, 242-point k-mesh for the density and further k-points of its own for the field's response): 90 s on 16 vCPUs (AMD EPYC).", "Together these used 3.5 vCPU-hours."]}}